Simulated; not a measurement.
{"formula": "MnPa2MoO8", "space_group": "I-4m2", "property": "magnetic ground state among collinear orders", "method": {"name": "r²SCAN+U (U = 1.7 eV on Mn and 2.7 eV on Mo)", "program": "dft", "known_error": "On oxides and halides with a U in our tests, it told rightly whether a magnet has a net moment or is an antiferromagnet in 158 of 184, missed measured ordered moments by 0.3 μB on average, and gave an order to 10 of 11 that really have none."}, "notes": ["The moments are spins alone, and a site's is that within a sphere whose radius is about 0.4 of its atom's shortest bond. That holds only a third to three quarters of a 4d or 5d ion's spin.", "The values with spin–orbit coupling rest on a further run, with no atom moved and the spins started along c. All the others leave it out.", "Few compounds of Pa have been made, so a missing competing phase is likelier than usual.", "The gap in r²SCAN+U may be too narrow, but a U on Mo or W can also open a gap in a crystal that is really a metal."], "caution": "Some of these results are doubtful; see the notes after them.", "values": {"magnetic_order": "ferrimagnetic", "kind_of_order_is_decided_in_this_method": true, "net_moment_μB_per_formula_unit": 3.0, "magnetisation_T": 0.25, "site_moments_μB": {"Mn": 4.38, "Mo": -1.31}, "with_spin_orbit": {"sizes_of_spin_moments_μB": {"Mn": 4.38, "Mo": 1.31}, "net_spin_moment_μB_per_formula_unit": 3.0}, "without_it_on_the_same_k_points": {"sizes_of_spin_moments_μB": {"Mn": 4.38, "Mo": 1.31}, "net_spin_moment_μB_per_formula_unit": 3.0}, "list_of_orders": [{"order": "the ground state's order (spins opposed in all of the Mn–Mo pairs at 3.70 Å and none of the Mn–Mn pairs at 5.20 Å)", "energy_meV_per_magnetic_atom": -4.4}, {"order": "spins opposed in 3/4 of the Mn–Mo pairs at 3.70 Å and half of the Mn–Mn pairs at 5.20 Å", "energy_meV_per_magnetic_atom": -3.8}, {"order": "spins opposed in half of the Mn–Mo pairs at 3.70 Å and all of the Mn–Mn pairs at 5.20 Å", "energy_meV_per_magnetic_atom": -3.4}, {"order": "parallel spins", "energy_meV_per_magnetic_atom": 0}]}, "structure": {"cell": {"a": 5.195, "c": 10.54}, "sites": [["Mn", "2a", 0, 0, 0], ["Pa", "2b", 0, 0, 0.5], ["Pa", "2c", 0, 0.5, 0.25], ["Mo", "2d", 0, 0.5, 0.75], ["O", "16j", 0.2408, 0.254, 0.6295]], "relaxed_in": "r²SCAN+U (U = 1.7 eV on Mn and 2.7 eV on Mo)", "starting_structure": "a calculated one from the Alexandria database"}, "ground_state": {"method": "r²SCAN+U", "program": "dft", "energy_above_hull_meV_per_atom": 54}, "notes_on_the_results": {"notes": ["By their coarse meshes of k-points, the list's energies can be several meV off.", "Spins are opposed in all of the Mn–Mo pairs at 3.70 Å and in none of the Mn–Mn pairs at 5.20 Å.", "This is the lowest state found from six collinear starts. The list's distances and energies, per Mn or Mo atom, are from rougher runs with fewer k-points, on the structure relaxed from parallel spins. With the full k-points, and relaxed only where that promised a gain, this state lies 4.4 meV per Mn or Mo atom below parallel spins. Relaxing this order promised next to no gain, so its structure is the one to which the parallel start relaxed. The list leaves out further states, from −1.9 up.", "The electrons with a U may settle in several states, and this is the lowest that a search found in this cell."]}}